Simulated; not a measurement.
{"formula": "Ca4ZnO5", "space_group": "I4", "property": "lattice thermal conductivity", "of": {"temperature_K": 600}, "method": {"name": "the phonons' Boltzmann equation with three-phonon, four-phonon and isotope scattering, and wave-like tunnelling between branches, on forces from r²SCAN", "program": "The DFT code, phono3py 4.13 and FourPhonon 1.3, with our own scripts for the force constants", "known_error": "In our tests near 300 K, some in PBEsol, crystals that were too anharmonic for this method or had imaginary modes came out at 0.3 to 4 times the measured value."}, "notes": ["The crystal is taken as perfectly ordered, and any mixing of its elements on one kind of site, as in a solid solution, would usually lower the conductivity, and greatly if their masses differ widely.", "An element's sites are numbered in the order in which the structure lists them.", "Wavevectors q are in the reciprocal axes of the conventional cell.", "The remaining notes are on the crystal's structure and ground state.", "The gap in r²SCAN is typically 20 to 30% too narrow, by our tests."], "caution": "Some of these results are doubtful; see the notes after them.", "values": {"conductivity_W_per_m_K": null}, "structure": {"cell": {"a": 7.385, "c": 4.776}, "sites": [["Ca", "8c", 0.1011, 0.2965, 0], ["Zn", "2a", 0, 0, 0.4659], ["O", "2a", 0, 0, 0.0358], ["O", "8c", 0.0942, 0.2891, 0.5036]], "relaxed_in": "r²SCAN", "starting_structure": "a calculated one from the Alexandria database"}, "ground_state": {"method": "r²SCAN", "program": "dft", "energy_above_hull_meV_per_atom": 61, "magnetic_order": "none"}, "notes_on_the_results": {"notes": ["The conductivity isn't settled, since at 600 K the calculated widths of its phonons are on average 22.9% of their frequencies, counting none as over 100%, and we trust this perturbation theory only up to 8%. Without four-phonon scattering, whose calculated rates are unsure once they are so high, the mean width would be 12.8%. The fitted force constants give no imaginary phonon.", "The solution itself came to 1.53 W/(m K), as a mean over directions. That and the figures below may be far off, and count as no values. In our tests, crystals that were too anharmonic mostly came out at 0.4 to 0.9 times their measured conductivities, but CuI at 4 times. The force constants were fitted to the forces in 142 randomly displaced supercells, with Born charges found by perturbation theory with r²SCAN.", "By direction, the solution came to 1.64 W/(m K) in the plane of a and b, and 1.32 along c.", "The heat capacity is 3.04 MJ/(m³ K). In displacements as large as classical thermal motion's, the cubic forces are 23% of the harmonic ones. The strongest bonds set that figure, which says little of a loosely held atom. Over all the modes, most of which carry little heat, the phonons' widths are on average 22.9% of their frequencies, and would be 12.8% without four-phonon scattering. Four-phonon collisions make 39% of the scattering of those that carry the heat.", "Half of the heat is carried by phonons below 64 cm⁻¹, and nine tenths below 433, in a spectrum that reaches 578. Half is carried by free paths of over 2.3 nm, in modes that hold 0.36% of the heat capacity. Half is carried by phonons that are faster than 3.8 km/s, and half by those that live longer than 0.64 ps. These medians follow whichever modes still carry the heat, so more scattering can raise them.", "By frequency, in steps of 50 cm⁻¹ from zero, the shares of the heat are 41, 14, 6, 5, 7, 4, 10, 2, 4 and 5%, with 3% above 500. By branch, counted from the lowest at each wavevector, the first 6 carry 6, 43, 7, 2, 4 and 1%, and the other 24 together 37%.", "These are the 8 modes with the largest shares of the heat on this mesh of 882 wavevectors, each with its number of equivalent wavevectors, its frequency, speed and lifetime, and their joint share: branch 2 at q = (1/7, 0, 0), ×4, 28 cm⁻¹, 4.3 km/s, 32 ps, 18.9%; branch 2 at q = (1/7, 1/7, 0), ×4, 39 cm⁻¹, 4.2 km/s, 16 ps, 8.6%; branch 2 at q = (0, 0, 1/9), ×2, 33 cm⁻¹, 4.2 km/s, 12 ps, 4.5%; branch 2 at q = (1/7, 0, 1/9), ×8, 43 cm⁻¹, 4.1 km/s, 2.6 ps, 2.8%; branch 2 at q = (2/7, 0, 0), ×4, 55 cm⁻¹, 4.1 km/s, 5.9 ps, 2.5%; branch 3 at q = (0, 0, 1/9), ×2, 54 cm⁻¹, 6.5 km/s, 2.7 ps, 2.4%; branch 1 at q = (0, 0, 1/9), ×2, 33 cm⁻¹, 4.1 km/s, 4.4 ps, 1.6%; branch 2 at q = (2/7, 1/7, 0), ×4, 62 cm⁻¹, 4.2 km/s, 3.5 ps, 1.5%. The modes nearest Γ also stand for the longer waves that the mesh misses, so their shares, and those of the lowest frequencies, depend on the mesh. The four-phonon rates are sampled at random, so the lifetime and share of a mode that is scattered mostly that way can be far off.", "It would be 42% higher without four-phonon scattering, the same with one isotope of each element, and the same by relaxation times, which treat every collision as resisting the flow. Tunnelling between modes gives 52% of it, or 0.79 W/(m K), which is left out of the shares of the heat above. Our own correction for the longest sound waves, which phono3py's mesh samples poorly, gives 8% of the conductivity. In grains of 100 nm, whose walls scatter every phonon, it is 1.38 W/(m K), or 90% as much. Of the heat in those grains, tunnelling aside, half is carried below 152 cm⁻¹ and nine tenths below 454, and the lowest three branches carry 45%. With the bulk crystal's tunnelling, the conductivity within such a grain is 1.44 W/(m K) along a, 1.44 along b and 1.25 along c. Tunnelling isn't calculated again for the mean values without four-phonon scattering, with one isotope of each element and in grains, but is held at 0.79 W/(m K).", "By the fitted force constants, the lowest optical mode at Γ is 102 cm⁻¹, moving the atoms mostly perpendicular to c, with 70% of its kinetic energy on Zn, 19% on O (18% on O2) and 11% on Ca; and the lowest mode of the waves that double the cell, at q = (1/2, 1/2, 0), is 82 cm⁻¹, moving the atoms mostly perpendicular to c, with 87% of its kinetic energy on Zn and 11% on Ca.", "At 600 K its phonons are strongly damped. Heat then also shifts their frequencies, which is left out, and can change the value by a third or more.", "A separate calculation of its harmonic spectrum, by frozen waves, found no imaginary mode at its own wavevectors."]}, "run_times": {"this_property": ["Drawing of randomly displaced supercells: 2 s on 4 vCPUs (AMD EPYC).", "r²SCAN single point, 126 runs: from 11 s (30 atoms, 9 k-points) to 31 s (50 atoms, 2×2×2 k-mesh) on 4 vCPUs (AMD EPYC), summing to 46 min.", "r²SCAN single point, 20 runs (50 atoms): from 9 s to 12 s (both of those: 9 k-points) on 16 vCPUs (AMD EPYC), summing to 3.5 min.", "r²SCAN DFPT permittivity and Born charges with their ground state (10 atoms, 81 k-points, further k-points of its own for the field's response): 9 s on 16 vCPUs (AMD EPYC).", "phono3py and FourPhonon, phonon Boltzmann transport with three-phonon scattering and randomly sampled four-phonon processes, after a fit of force constants to given forces (10 atoms, 882 three-phonon q-points): 3.8 min on 16 vCPUs (Intel Xeon).", "Together these used 5.1 vCPU-hours."]}}